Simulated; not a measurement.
{"formula": "CaRhAs2", "space_group": "P4/nmm", "property": "electric field gradients and quadrupole couplings", "method": {"name": "r²SCAN", "program": "dft", "known_error": "In our tests on 74 crystals, 83 quadrupole couplings of various elements lay typically 10% from the measured ones, and within 25% four times in five, though small ones can be far off."}, "notes": ["The gradients are for atoms at rest. Vzz is the tensor's principal value of largest size. A coupling is the size of eQVzz/h, for the isotope's tabulated quadrupole moment Q (Stone, IAEA, INDC(NDS)-0833, 2021). A site's number counts its element's sites in the structure's order."], "caution": "Some of these results are doubtful; see the notes after them.", "structure": {"origin_choice": 2, "cell": {"a": 4.003, "c": 10.035}, "sites": [["Ca", "2c", 0.25, 0.25, 0.2753], ["Rh", "2a", 0.75, 0.25, 0], ["As", "2b", 0.75, 0.25, 0.5], ["As", "2c", 0.25, 0.25, 0.8592]], "relaxed_in": "r²SCAN", "starting_structure": "a calculated one from the Alexandria database"}, "values": {"sites": {"Ca": {"Vzz_1e21_V_per_m2": -1.17, "asymmetry": 0.0, "isotope": "43Ca", "quadrupole_coupling_size_MHz": 1.16, "highest_NQR_line_MHz": 0.248}, "Rh": {"Vzz_1e21_V_per_m2": 1.38, "asymmetry": 0.0}, "As1": {"Vzz_1e21_V_per_m2": -32.3, "asymmetry": 0.0, "Vzz_axis": "along c", "isotope": "75As", "quadrupole_coupling_size_MHz": 243, "highest_NQR_line_MHz": 121}, "As2": {"Vzz_1e21_V_per_m2": -4.47, "asymmetry": 0.0, "Vzz_axis": "along c", "isotope": "75As", "quadrupole_coupling_size_MHz": 33.6, "highest_NQR_line_MHz": 16.8}}}, "ground_state": {"method": "r²SCAN", "program": "dft", "energy_above_hull_meV_per_atom": 70, "magnetic_order": "none"}, "notes_on_the_results": {"notes": ["By Löwdin's projections, As1's p orbital along the axis of Vzz holds 1.52 electrons, and the two across it 1.01 each on average; As2's p orbital along the axis of Vzz holds 1.22 electrons, and the two across it 1.19 each on average. These counts move charge from anions to cations, so they compare only between sites with like neighbours, and to about 0.03 electron. In our tests such counts followed large changes of a gradient, but not always those of about 10%.", "At Ca and Rh, a coarser mesh of k-points may change the gradient by up to a quarter, or by 0.04 × 10²¹ V/m² where it is small.", "The remaining notes are on the crystal's structure and ground state.", "Another structure of this formula, one from Alexandria in space group Pnma, lies 17 meV per atom below the crystal."]}, "run_times": {"this_property": ["r²SCAN single point with electric field gradients (8 atoms, 2,400 k-points): 17 s on 16 vCPUs (Intel Xeon).", "r²SCAN single point with electric field gradients (8 atoms, 1,152 k-points): 49 s on 4 vCPUs (Intel Xeon).", "r²SCAN single point (8 atoms, 588 k-points): 31 s on 4 vCPUs (Intel Xeon).", "Together these used 9.9 vCPU-minutes."]}}